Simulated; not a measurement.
{"formula": "C10H10ClNO", "space_group": "P2_1", "property": "band gap", "method": {"name": "HSE06, without phonons or spin–orbit coupling, but for the values that name the coupling", "program": "dft", "known_error": ""}, "notes": ["Coordinates of k are in the reciprocal axes of the conventional cell."], "structure": {"cell": {"a": 5.15, "b": 13.291, "c": 6.596, "beta": 99.69}, "sites": [["C", "2a", 0.0015, 0, 0.4125], ["C", "2a", 0.0832, 0.4658, 0.4136], ["C", "2a", 0.0983, 0.5897, 0.6801], ["C", "2a", 0.2765, 0.5201, 0.3314], ["C", "2a", 0.2843, 0.6474, 0.6025], ["C", "2a", 0.3233, 0.2606, 0.5889], ["C", "2a", 0.3729, 0.4829, 0.1581], ["C", "2a", 0.3492, 0.1264, 0.831], ["C", "2a", 0.3792, 0.6123, 0.4239], ["C", "2a", 0.4395, 0.0357, 0.9216], ["H", "2a", -0.0045, 0.8983, 0.6658], ["H", "2a", 0.032, 0.6177, 0.8173], ["H", "2a", 0.1437, 0.9569, 0.3442], ["H", "2a", 0.1774, 0.2819, 0.6824], ["H", "2a", 0.2041, 0.1725, 0.8895], ["H", "2a", 0.2346, 0.254, 0.4283], ["H", "2a", 0.2941, 0.4124, 0.0907], ["H", "2a", 0.286, 0.75, 0.8128], ["H", "2a", 0.3578, 0.0077, 0.0515], ["H", "2a", 0.4817, 0.3155, 0.6059], ["O", "2a", 0.3758, 0.7333, 0.6926], ["N", "2a", 0.4335, 0.1626, 0.6653], ["Cl", "2a", 0.12, 0.7984, 0.036]], "relaxed_in": "r²SCAN+rVV10", "starting_structure": "a measured one from the Crystallography Open Database"}, "values": {"band_gap_eV": 2.88, "gap_type": "indirect", "valence_top_at": "zone-boundary point k = (0.5, 0, 0)", "conduction_bottom_at": "zone-boundary point k = (0.5, 0, −0.5)", "least_direct_gap_eV": 2.97, "least_direct_gap_at": "zone-boundary point k = (0.5, 0, 0)", "band_gap_with_spin_orbit_eV": 2.88}, "ground_state": {"method": "r²SCAN+rVV10", "program": "dft", "energy_above_hull_meV_per_atom": 203, "band_gap_eV": 2.19, "magnetic_order": "none"}, "notes_on_the_results": {"notes": ["Spin–orbit coupling doesn't change the gap in r²SCAN on this structure, and so is taken not to change HSE06's."]}, "run_times": {"this_property": ["HSE06 single point with band energies (46 atoms, 20 k-points, bands at 6 k-points): 24 s on 16 vCPUs (AMD EPYC).", "r²SCAN single point (46 atoms, 20 k-points): 31 s on 4 vCPUs (Intel Xeon).", "r²SCAN single point (46 atoms, 80 k-points): 17 s on 16 vCPUs (AMD EPYC).", "r²SCAN single point with band energies, 3 runs (46 atoms, 20 k-points): from 10 s (bands at 20 k-points) to 15 s (bands at 62 k-points) on 16 vCPUs (AMD EPYC), summing to 36 s.", "r²SCAN+SOC single point with band energies (46 atoms, 20 k-points, with a search for the band edges over many further k-points): 68 s on 16 vCPUs (AMD EPYC).", "Together these used 41 vCPU-minutes.", "Of these, the runs added for a study of the band edges with spin–orbit coupling (methods run: r²SCAN, r²SCAN+SOC) used 34 vCPU-minutes.", "A calculation may also rest on runs that weren't added for it."]}}